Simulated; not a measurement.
{"formula": "Mn3Ir", "space_group": "Pm-3m", "property": "relaxed structure and ground state", "method": {"name": "PBEsol", "program": "VASP 6.6.1", "in_general": "The crystal is relaxed with density functional theory in VASP, a plane-wave PAW code, using PBEsol, a GGA functional, with spin. DFT starts from a learned potential's guess (PET-MAD or PET-OMat) where that lies near the starting structure, and from the starting structure too where the guess goes far. A few collinear magnetic orders are tried wherever a moment survives, and the relaxation keeps the starting symmetry unless such an order lowers it. All this is at 0 K, for perfectly ordered crystals, without zero-point energy, spin–orbit coupling, a Hubbard U or long-range dispersion forces. VASP gives the energies, forces and stresses, and our own optimiser moves the atoms and the cell, with the stress corrected for the finite cutoff."}, "caution": "Some of these results are doubtful; see the notes after them.", "values": {"volume_Å3_per_atom": 11.87, "density_g_per_cm3": 12.49, "formation_energy_eV_per_atom": -0.121, "band_gap_eV": 0.0, "magnetic_order": "ferrimagnetic", "net_spin_moment_μB_per_formula_unit": 1.12, "largest_atomic_spin_moment_μB": 2.31}, "structure": {"cell": {"a": 3.621}, "sites": [["Mn", "3c", 0, 0.5, 0.5], ["Ir", "1a", 0, 0, 0]], "relaxed_in": "PBEsol", "starting_structure": "a calculated one from the Alexandria database", "before_relaxation": {"space_group": "Pm-3m", "cell": {"a": 3.694}, "sites": [["Mn", "3c", 0, 0.5, 0.5], ["Ir", "1a", 0, 0, 0]]}}, "notes_on_the_results": {"notes": ["Relaxed Mn₃Ir: space group Pm-3m, 4 atoms in the primitive cell, 11.87 Å³ per atom, 12.49 g/cm³", "Neighbours: Mn has 8 Mn at 2.56 Å and 4 Ir at 2.56 Å [cuboctahedron]. Ir has 12 Mn at 2.56 Å [cuboctahedron]. The shortest Ir–Ir distance is 3.62 Å.", "Formation energy: −0.121 eV per atom, from α-Mn (space group I-43m, taken as ferrimagnetic, unlike the real metal) and fcc Ir (space group Fm-3m).", "Magnetism: ferrimagnetic, with a net moment of 1.12 μB per formula unit (μ₀M = 0.275 T). Spins are opposed in 2/3 of the Mn–Mn pairs at 2.56 Å and in none at 3.62 Å. The moments within atomic spheres, whose radii are about 0.4 of each atom's shortest bond and so grow with it, are Mn 1.70 and −2.31 μB.", "This is the lowest state found from 13 collinear starts. On the structure relaxed from parallel spins, rougher runs with fewer k-points give the states these energies in meV per Mn, by the share of Mn–Mn pairs that are opposed: this order (2/3 at 2.52 Å and none at 3.57 Å), −99; 2/3 at 2.52 Å and 1/3 at 3.57 Å (0.7 to 1.3 μB on Mn), −38; half at 2.52 Å and all at 3.57 Å (1.2 μB on Mn), −19.0; 1/3 at 3.57 Å (0.8 μB on only 1/3 of the Mn), −3.9; parallel (0.2 μB on Mn), 0. With each relaxed and with the full k-points, this state lies 121 meV per Mn below parallel spins. The list leaves out further states, from −0.9 up.", "By our own fit to the orders' energies, the couplings compete. So a non-collinear order, which this search leaves out, may be lower.", "This order strains the crystal by up to 0.4%, which is averaged out in the structure above.", "Band gap (PBEsol): none, so it is a metal. The density of states at the Fermi level, averaged over about 0.1 eV, is 0.86 per eV per atom. Its spin polarisation is 12%, in favour of the minority spin."], "on_the_method": {"caveats": ["By our own fit to the orders' energies, the couplings compete. So a non-collinear order, which this search leaves out, may be lower.", "Its ground state is ferrimagnetic by opposed spins, unequal in size or number, on sites that are all alike in the starting structure."]}}, "run_times": {"this_calculation": ["VASP, PBEsol single point, 18 runs (light settings): from 15 s (4 atoms, 500 k-points) to 4.2 min (8 atoms, 432 k-points, spin-polarised) on 16 vCPUs, summing to 19 min.", "The learned potential PET-OMat, finite-difference Hessian to precondition DFT's relaxation, 13 runs (4 atoms): 7 to 9 s each on 4 vCPUs (Intel Xeon), summing to 97 s.", "VASP, PBEsol relaxation, 13 runs (4 atoms, spin-polarised): from 73 s (500 k-points, 4 steps) to 4.1 min (2,304 k-points, 4 steps) on 16 vCPUs, summing to 33 min.", "VASP, PBEsol single point with band energies (4 atoms, 2,304 k-points, bands at 228 k-points, spin-polarised): 2.3 min on 16 vCPUs (AMD EPYC).", "Together these used 14 vCPU-hours."]}}